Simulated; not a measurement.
{"formula": "MgInTiS4", "space_group": "Imma", "property": "effective masses", "method": {"name": "r²SCAN without spin–orbit coupling or phonons, as the bare bands' conductivity masses, averaged over each edge's carriers at 300 K", "program": "The DFT code and BoltzTraP2 26.3.1", "known_error": "We have no test on magnets or on bands as narrow as its holes', whose masses depend strongly on the functional, and whose real carriers often hop as small polarons."}, "notes": ["A carrier's mass is the harmonic mean over directions.", "The distance to the next band is the least at one k-point, among the states within 0.1 eV of the edge.", "Spin–orbit coupling on its heavy atoms can change the masses markedly.", "The moments are held in their order, which a real crystal may have lost at 300 K. Another order, even of nearly the same energy, can halve or double a heavy mass.", "Coordinates of k are in the reciprocal axes of the conventional cell.", "The remaining notes are on the crystal's structure and ground state.", "r²SCAN can choose the wrong magnetic order, or give one to a crystal that really has none."], "caution": "Some of these results are doubtful; see the notes after them.", "structure": {"cell": {"a": 7.332, "b": 7.536, "c": 10.797}, "sites": [["Mg", "4e", 0, 0.25, 0.6259], ["In", "4a", 0, 0, 0], ["Ti", "4c", 0.25, 0.25, 0.25], ["S", "8h", 0, 0.0204, 0.2463], ["S", "8i", 0.2427, 0.25, 0.0171]], "relaxed_in": "r²SCAN", "starting_structure": "a calculated one from the Materials Project"}, "values": {"electron_mass_mₑ": 0.92, "electron_masses_by_direction_mₑ": {"along a": 0.5, "along b": 1.5, "along c": 1.7}, "electron_density_of_states_mass_mₑ": 1.1, "effective_density_of_conduction_states_at_300_K_per_cm3": 2.9e+19, "conduction_bottom_at": "Γ", "distance_to_the_next_conduction_band_of_its_spin_eV": 0.01, "hole_mass_mₑ": 3.7, "hole_masses_by_direction_mₑ": {"along c": 2.6, "along a": 3.9, "along b": 5.5}, "hole_density_of_states_mass_mₑ": 6.0, "effective_density_of_valence_states_at_300_K_per_cm3": 3.7e+20, "valence_top_at": "near k = (0.11, 0.21, 0.97)", "distance_to_the_next_valence_band_of_its_spin_eV": 1.34}, "ground_state": {"method": "r²SCAN", "program": "dft", "energy_above_hull_meV_per_atom": 55, "magnetic_order": "antiferromagnetic"}, "notes_on_the_results": {"notes": ["The gap of these bands, 0.23 eV, is well under HSE06's, 1.64, but HSE06 can overstate the gaps of such compounds, so either may be the nearer.", "The real crystal may be a metal, without these band edges.", "The remaining notes are on the crystal's structure and ground state.", "Calculated moments can open a gap as narrow as this crystal's in one that is really a metal, as r²SCAN's do in TaSe₂, though a real gap may also be wider."]}, "run_times": {"this_property": ["r²SCAN single point with band energies, 7 runs (14 atoms, 5×5×5 k-mesh, spin-polarised): from 11 s (bands at 1 k-point) to 35 s (bands at 320 k-points) on 16 vCPUs (AMD EPYC), summing to 2.8 min.", "BoltzTraP2, band interpolation and Boltzmann transport (14 atoms, 6 bands, 585 irreducible k-points): 21 s on 4 vCPUs (Intel Xeon).", "Together these used 46 vCPU-minutes."]}}